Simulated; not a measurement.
{"formula": "CsK2Mg3H9", "space_group": "R-3m", "property": "orbital make-up of the electronic states", "method": {"name": "r²SCAN, with Löwdin's projections of the states", "program": "our DFT code", "known_error": "In our tests on 61 crystals, our DFT code and VASP agreed within 0.05 eV on a centre and 1 point on a share nine times in ten, but another choice of orbitals often changes a share by 10 to 60% of itself, and typically moves a centre by 0.1 eV, or by 0.3 for an early metal's d and 0.7 for a metal's p."}, "notes": ["Our DFT code projects the states on free atoms' orbitals, made orthogonal by Löwdin's method, and our own script averages over energy, so counts and shares are approximate.", "A shell's centre is the mean energy of the middle 80% of its filled states, over all its element's atoms, and its marks are the means around their 10% and 90% points. Its count includes its share of the bonds, so a formally empty shell has one too.", "Energies are from the valence-band top, and states are counted down to −12 eV, or −17 for Cs 5p and K 3p. A shell may have gaps between its marks, so its centre is a mean and needn't be a level. Weight in a distant band can pull a mark far out, and the centre too.", "The shares of the highest filled and the lowest empty state are means over any states that are degenerate with them. Those within 0.3 eV can differ, since a flatter band nearby can outweigh that state.", "The empty d shell of Cs isn't projected on, so the other atoms' shares take in part of that weight.", "These states are calculated without spin–orbit coupling, which would split Cs 5p.", "The remaining notes are on the crystal's structure and ground state.", "The gap in r²SCAN is typically 20 to 30% too narrow, by our tests."], "caution": "Some of these results are doubtful; see the notes after them.", "structure": {"cell": {"a": 5.966, "c": 21.981}, "sites": [["Cs", "3a", 0, 0, 0], ["K", "6c", 0, 0, 0.2138], ["Mg", "3b", 0, 0, 0.5], ["Mg", "6c", 0, 0, 0.3791], ["H", "9e", 0.5, 0, 0], ["H", "18h", 0.1434, 0.8566, 0.558]], "relaxed_in": "r²SCAN", "starting_structure": "a calculated one, made by putting other elements into a structure from the Materials Project or the Crystallography Open Database and relaxing it with the learned potential PET-OMat"}, "values": {"filled_shells": {"Cs 5p": {"electrons_per_atom": 6.0, "centre_eV": -7.44, "lower_mark_eV": -7.7, "upper_mark_eV": -6.0}, "K 3p": {"electrons_per_atom": 6.0, "centre_eV": -13.21, "lower_mark_eV": -13.3, "upper_mark_eV": -13.1}, "H 1s": {"electrons_per_atom": 1.6, "centre_eV": -1.66, "lower_mark_eV": -3.9, "upper_mark_eV": -0.4}}, "shares_within_0.3_eV_of_the_valence_band_top_percent": {"H 1s": 97, "the rest": 3}, "shares_within_0.3_eV_of_the_conduction_band_bottom_percent": {"H 1s": 3, "the rest": 97}, "shares_of_the_highest_filled_state_percent": {"H 1s": 98, "the rest": 2}, "shares_of_the_lowest_empty_state_percent": {"the rest": 100}}, "ground_state": {"method": "r²SCAN", "program": "our DFT code", "energy_above_hull_meV_per_atom": 34, "magnetic_order": "none"}, "notes_on_the_results": {"notes": ["The highest energy at which Cs 5p holds most of the states is −7.29 eV, and the next band begins 2.05 eV above that. The highest energy at which K 3p holds most of the states is −13.14 eV, and the next band begins 5.40 eV above that.", "The rest of the states lies in shells that aren't named, such as most elements' outer s, or in no orbital, as between the atoms. At the conduction-band bottom it is so large that the named shells are a poor description. Most metals' empty p shells aren't projected on, so their neighbours' counts and shares take in part of that weight."]}, "run_times": {"this_property": ["Our DFT code, r²SCAN single point with density of states (15 atoms, 5×5×5 k-mesh, 11×11×11 k-mesh for the density of states): 18 s on 16 vCPUs (Intel Xeon)."]}}